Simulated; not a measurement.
{"formula": "RbK2LaF6", "space_group": "R3", "property": "spin–orbit splittings at the band edges", "method": {"name": "r²SCAN with spin–orbit coupling", "program": "dft", "known_error": "In our tests on 11 semiconductors with no atom heavier than tellurium, r²SCAN's split-off energies were typically 5% under the measured ones (in Carrier and Wei, arXiv:cond-mat/0403409), while its gaps are usually too narrow, and its spin splittings have had only one test against measurement (Sakano et al., arXiv:1205.3005)."}, "notes": ["The bands, and so the gap, were made self-consistent with spin–orbit coupling, with no atom moved.", "Coordinates of k are in the reciprocal axes of the conventional cell.", "The remaining notes are on the crystal's structure and ground state.", "The gap of a halide in r²SCAN is typically 25 to 35% too narrow, by our tests."], "values": {"r²SCAN_gap_without_the_coupling_eV": 6.86, "r²SCAN_gap_with_the_coupling_eV": 6.8, "valence_top_at": "near k = (0.06, 0.46, 0.83)", "conduction_bottom_at": "Γ", "valence_spin_splitting_meV": 14, "valence_spin_splitting_coefficient_α_eV_Å": 0.1, "conduction_spin_splitting_meV": 0, "conduction_spin_splitting_coefficient_α_eV_Å": "under 0.05"}, "structure": {"cell": {"a": 6.635, "c": 16.968}, "sites": [["Rb", "3a", 0, 0, 0], ["K", "3a", 0, 0, 0.217], ["K", "3a", 0, 0, 0.7238], ["La", "3a", 0, 0, 0.5088], ["F", "9b", 0.0383, 0.7045, 0.1147], ["F", "9b", 0.0747, 0.4005, 0.2674]], "relaxed_in": "r²SCAN", "starting_structure": "a calculated one from the Alexandria database"}, "ground_state": {"method": "r²SCAN", "program": "dft", "energy_above_hull_meV_per_atom": 63, "magnetic_order": "none"}, "notes_on_the_results": {"notes": ["Without the coupling, the valence edge at the zone-boundary point k = (0, 0.5, 1) has three levels within 92 meV. With it, the second pair of levels there lies 46 meV lower than the first, and the third 159 meV lower. The closest fit to one threefold level has a split-off energy of 112 meV. That doesn't count as a value, since without the coupling another level lies only 50 meV beyond them, and may be among those pairs.", "Without the coupling, the conduction edge isn't a threefold level that lies clear of the other bands, so it gets no split-off energy.", "Spins at the valence edge: the band's two branches lie 14 meV apart. The edge lies 0.084 Å⁻¹ from the zone-boundary point k = (0, 0.5, 1), where time reversal makes them meet, and 3.8 meV higher than the band there. Near that point they part by 2αk, with a linear coefficient α of 0.10 eV Å along [1 −3 −2] and next to nothing across it. The spins keep mostly to one axis, along [1 −2 3]. Their component along it makes up 100% of their squared length, with each direction of k weighted by its splitting squared. The points that are equivalent to it, or nearly, have other axes, and over them all the share is 89%. Rashba's pattern makes up 29% of the spins' squared length, with the same weights.", "Spins at the conduction edge: the band's two branches lie within 1 meV of each other. Near Γ they have no splitting that is linear in k, or one with a coefficient under 0.05 eV Å. The fit gives about 0.023, which is too small to be resolved here."]}, "run_times": {"this_property": ["r²SCAN+SOC single point with band energies (10 atoms, 50 k-points, with a search for the band edges over many further k-points): 36 s on 16 vCPUs (Intel Xeon)."]}}